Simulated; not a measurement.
{"formula": "Sr6Sb2N", "space_group": "P2_1/c", "property": "Bader charges", "method": {"name": "r²SCAN+rVV10, with Bader's analysis of the density", "program": "our DFT code", "known_error": "In our tests on over 100 crystals, our DFT code's and VASP's mean charges of an element differed by 0.01 e in the median, and by about 0.3 e at most, in perchlorates, where our DFT code's match a calculation with all the electrons."}, "notes": ["A Bader charge is not an oxidation state: in a salt it's usually smaller, and in an alloy it also counts how the atoms share the space.", "Our own script averages the atoms' charges, and gives any maximum of the density on a bond between two like atoms of a non-metal or metalloid to those atoms.", "Electrons between the atoms, as in an electride, count as an atom's unless the density has a maximum there.", "The values leave out spin–orbit coupling."], "caution": "The crystal's structure or ground state is in some doubt; see the notes after the results.", "values": {"mean_charges_e": {"Sr": 1.22, "Sb": -2.25, "N": -2.0}, "mean_basin_volumes_Å3": {"Sr": 23.1, "Sb": 60.0, "N": 20.1}, "electrons_outside_the_atoms_per_formula_unit": 0.84}, "structure": {"cell": {"a": 7.407, "b": 7.408, "c": 12.926, "beta": 124.9}, "sites": [["Sr", "4e", 0.2147, 0.0011, 0.2409], ["Sr", "4e", 0.2222, 0.7268, 0.0129], ["Sr", "4e", 0.2867, 0.2095, 0.0139], ["Sb", "4e", 0.2526, 0.0131, 0.7497], ["N", "2a", 0, 0, 0]], "relaxed_in": "r²SCAN+rVV10", "starting_structure": "a calculated one from the Alexandria database"}, "ground_state": {"method": "r²SCAN+rVV10", "program": "our DFT code", "energy_above_hull_meV_per_atom": 105, "magnetic_order": "none"}, "notes_on_the_results": {"notes": ["The density has maxima away from the nuclei, whose 0.84 electrons per formula unit belong to no atom.", "The basins leave out 4% of the cell, where the density is under 0.001 electrons per bohr³ or belongs to no atom.", "The remaining notes are on the crystal's structure and ground state.", "Started from a learned potential's guess instead, DFT relaxes the crystal into another form, with space group P2_1/c and 34.97 Å³ per atom, which is 12 meV per atom lower, and which the energy above the hull doesn't count."]}, "run_times": {"this_property": ["Our DFT code, r²SCAN+rVV10 single point with Bader charges (18 atoms, 150 k-points): 42 s on 16 vCPUs (Intel Xeon)."]}}